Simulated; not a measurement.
{"formula": "SrCaCuSb2", "space_group": "Cmc2_1", "property": "band gap", "method": {"name": "HSE06, without phonons or spin–orbit coupling", "program": "dft", "known_error": "In our tests HSE06 closed several narrow gaps, of up to 0.3 eV, and an optical one of 0.75 eV. A zero can also be false where the real crystal has a lower symmetry."}, "values": {"band_gap_eV": 0.0, "band_gap_with_spin_orbit_eV": null}, "structure": {"cell": {"a": 4.583, "b": 17.228, "c": 7.131}, "sites": [["Sr", "4a", 0, 0.2074, 0], ["Ca", "4a", 0, 0.0135, 0.2642], ["Cu", "4a", 0, 0.4142, 0.1109], ["Sb", "4a", 0, 0.1559, 0.5301], ["Sb", "4a", 0, 0.436, 0.4869]], "relaxed_in": "r²SCAN+rVV10", "starting_structure": "a calculated one from the Open Quantum Materials Database"}, "ground_state": {"method": "r²SCAN+rVV10", "program": "dft", "energy_above_hull_meV_per_atom": 87, "band_gap_eV": 0.0, "band_gap_with_spin_orbit_eV": 0.0, "magnetic_order": "none"}, "notes_on_the_results": {"notes": ["HSE06 with spin–orbit coupling wasn't run, since so plain a metal would have no gap with it either."]}, "run_times": {"this_property": ["HSE06 single point with band energies (10 atoms, 48 k-points, bands at 3 k-points): 69 s on 16 vCPUs (Intel Xeon)."]}}